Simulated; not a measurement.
{"formula": "C23H16O", "space_group": "P-1", "property": "relaxed structure and formation energy", "method": {"name": "r²SCAN+rVV10", "program": "dft", "known_error": "On molecular and organic crystals with hydrogen in our tests, none with a Hubbard U, it put 14 formation energies 0.1 eV per atom below their measured enthalpies, and made volumes 5% too small, on average. Its competing phases and elements may have used any of our builds. Put on one zero, their energies agreed within 0.13 meV per atom in nine of ten, but about one magnetic run in fifty ended in another state."}, "notes": ["The hull is built from a list of measured and predicted phases of these elements, in the same method. Most of those were relaxed by a learned potential and then loosely by DFT, which in a few left the potential's cell as it was.", "The formation energy leaves out zero-point energy, which matters with so much hydrogen.", "The cohesive energy is relative to free atoms, and not to free molecules.", "An organic compound can lie far above the hull and still keep, since its bonds change only over high barriers.", "The groups are judged by their atoms' distances, and leave out bonds to metals.", "A label such as C1 counts that element's sites, in the structure's order.", "The formation energy is relative to graphite, H₂ molecules and O₂ molecules.", "Our list of phases has no other structure of this formula, so none was compared.", "In a crystal of molecules, the gap in r²SCAN+rVV10 was typically 35 to 45% narrower than by G₀W₀ in our tests."], "values": {"formation_energy_eV_per_atom": -0.017, "energy_above_hull_meV_per_atom": 176, "cohesive_energy_eV_per_atom": 5.46, "band_gap_eV": 2.52, "gap_is_direct": false, "least_direct_gap_eV": 2.54, "density_g_per_cm3": 1.36, "volume_Å3_per_atom": 9.42, "magnetic_order": "none", "covalent_groups_of_non_metals_per_formula_unit": {"C23H16O": 1}, "dimensions_of_bonding": 0, "is_polar": false, "nearest_neighbours_Å": {"C–H": 1.08, "C–O": 1.22, "C–C": 1.37}, "neighbours": {"C1, C2, C4, C5, C7, C8, C9, C10, C11, C12, C13, C14, C17, C18, C19 and C21": "1 H at 1.08 to 1.09 Å and 2 C at 1.37 to 1.42 Å (C–C–C 120 to 122°)", "C3, C6, C15, C16, C22 and C23": "3 C at 1.39 to 1.51 Å", "C20": "1 O at 1.22 Å and 2 C at 1.48 and 1.51 Å", "H1, H2, H3, H4, H5, H6, H7, H8, H9, H10, H11, H12, H13, H14, H15 and H16": "1 C at 1.08 to 1.09 Å", "O": "1 C at 1.22 Å"}, "lowest_mixture_of_other_formulas": [{"formula": "C", "share_of_atoms": 0.487}, {"formula": "CH4", "space_group": "I-43m", "share_of_atoms": 0.438, "formation_energy_eV_per_atom": -0.258, "structure_is_from": "the Materials Project"}, {"formula": "H2O", "space_group": "R-3", "share_of_atoms": 0.075, "formation_energy_eV_per_atom": -1.067, "structure_is_from": "the Materials Project"}], "energy_above_that_mixture_meV_per_atom": 176}, "structure": {"cell": {"a": 9.156, "b": 8.834, "c": 10.51, "alpha": 97.33, "beta": 116.58, "gamma": 88.07}, "sites": [["C", "2i", 0.0292, 0.1374, 0.1431], ["C", "2i", 0.0679, 0.8773, 0.6421], ["C", "2i", 0.0982, 0.1538, 0.3973], ["C", "2i", 0.0753, 0.6282, 0.3694], ["C", "2i", 0.1311, 0.8948, 0.8917], ["C", "2i", 0.1485, 0.1645, 0.2881], ["C", "2i", 0.1123, 0.745, 0.3106], ["C", "2i", 0.1809, 0.9013, 0.7836], ["C", "2i", 0.2173, 0.1708, 0.5421], ["C", "2i", 0.1987, 0.5653, 0.4829], ["C", "2i", 0.2196, 0.5431, 0.0435], ["C", "2i", 0.2551, 0.4333, 0.1359], ["C", "2i", 0.2607, 0.52, 0.9303], ["C", "2i", 0.2729, 0.7973, 0.3644], ["C", "2i", 0.3163, 0.1962, 0.3285], ["C", "2i", 0.331, 0.299, 0.1145], ["C", "2i", 0.3364, 0.3864, 0.9085], ["C", "2i", 0.3774, 0.201, 0.5779], ["C", "2i", 0.3711, 0.2759, 0.9996], ["C", "2i", 0.3718, 0.1813, 0.2125], ["C", "2i", 0.3591, 0.618, 0.5372], ["C", "2i", 0.4295, 0.2177, 0.4721], ["C", "2i", 0.3986, 0.7348, 0.4787], ["H", "2i", 0.0494, 0.4138, 0.6731], ["H", "2i", 0.0158, 0.7957, 0.223], ["H", "2i", 0.0644, 0.1421, 0.058], ["H", "2i", 0.1048, 0.8828, 0.5581], ["H", "2i", 0.1795, 0.1594, 0.6247], ["H", "2i", 0.16, 0.6465, 0.0599], ["H", "2i", 0.1707, 0.4724, 0.5271], ["H", "2i", 0.2209, 0.9145, 0.0034], ["H", "2i", 0.2344, 0.6068, 0.8593], ["H", "2i", 0.2241, 0.4517, 0.2249], ["H", "2i", 0.308, 0.9248, 0.8116], ["H", "2i", 0.3023, 0.8881, 0.3186], ["H", "2i", 0.3697, 0.3705, 0.821], ["H", "2i", 0.4303, 0.1715, 0.9843], ["H", "2i", 0.4679, 0.2139, 0.6893], ["H", "2i", 0.4553, 0.564, 0.622], ["O", "2i", 0.4459, 0.067, 0.1995]], "relaxed_in": "r²SCAN+rVV10", "before_relaxation": {"source": "a measured one from the Crystallography Open Database", "space_group": "P-1", "cell": {"a": 9.354, "b": 9.477, "c": 10.279, "alpha": 92.76, "beta": 116.3, "gamma": 91.15}, "sites": [["C", "2i", 0.0254, 0.1401, 0.1299], ["C", "2i", 0.0786, 0.8759, 0.6562], ["C", "2i", 0.0843, 0.1563, 0.3857], ["C", "2i", 0.0985, 0.6493, 0.3699], ["C", "2i", 0.1315, 0.8942, 0.9067], ["C", "2i", 0.1383, 0.1667, 0.2773], ["C", "2i", 0.1423, 0.7658, 0.3195], ["C", "2i", 0.1837, 0.9014, 0.7982], ["C", "2i", 0.1984, 0.1754, 0.5339], ["C", "2i", 0.2125, 0.578, 0.478], ["C", "2i", 0.2191, 0.5402, 0.0311], ["C", "2i", 0.2524, 0.4334, 0.1249], ["C", "2i", 0.2559, 0.5289, 0.9161], ["C", "2i", 0.3012, 0.8114, 0.3744], ["C", "2i", 0.3032, 0.2, 0.3199], ["C", "2i", 0.3229, 0.3128, 0.1037], ["C", "2i", 0.3257, 0.4096, 0.8938], ["C", "2i", 0.3539, 0.2052, 0.571], ["C", "2i", 0.3586, 0.3013, 0.9857], ["C", "2i", 0.3609, 0.1969, 0.204], ["C", "2i", 0.3714, 0.6217, 0.5347], ["C", "2i", 0.4104, 0.2204, 0.465], ["C", "2i", 0.418, 0.7382, 0.4834], ["H", "2i", 0.0183, 0.3957, 0.6758], ["H", "2i", 0.0628, 0.8176, 0.2385], ["H", "2i", 0.0678, 0.1385, 0.0482], ["H", "2i", 0.1141, 0.8814, 0.5789], ["H", "2i", 0.1569, 0.1664, 0.6126], ["H", "2i", 0.1803, 0.6338, 0.052], ["H", "2i", 0.1824, 0.4836, 0.5079], ["H", "2i", 0.2109, 0.909, 0.0171], ["H", "2i", 0.2242, 0.6068, 0.8426], ["H", "2i", 0.2289, 0.4386, 0.2087], ["H", "2i", 0.2992, 0.9251, 0.8254], ["H", "2i", 0.33, 0.9071, 0.3328], ["H", "2i", 0.3513, 0.408, 0.8103], ["H", "2i", 0.4137, 0.2059, 0.983], ["H", "2i", 0.4299, 0.2196, 0.6783], ["H", "2i", 0.4575, 0.5724, 0.62], ["O", "2i", 0.4353, 0.0966, 0.1933]]}}, "measured": ["Measured at 294 K: a = 9.354 Å, b = 9.477 Å, c = 10.279 Å, α = 92.76°, β = 116.30° and γ = 91.15° (Lian and Liu, Chemical communications (Cambridge, England), 2007; COD 7101812). The relaxed volume is 7.5% smaller. In the measured cell, the relaxed fractional coordinates put the farthest atom 0.44 Å from its measured place."], "notes_on_the_results": {"notes": ["DFT reaches this structure both by itself and after a learned potential has taken the relaxation's first steps. No distortion of lower symmetry was looked for, except any that an order of spins or orbitals brings, so the crystal may be unstable against one.", "Its volume ends 8% smaller and its cell's b ends 7% shorter than in the measured structure from which it began. The calculation leaves out thermal and zero-point expansion.", "The strongest bonds, judged by their lengths, form separate C₂₃H₁₆O groups, and the shortest contact between those is H–H at 2.28 Å. Between atoms other than H it is C–C at 3.31 Å.", "No moments survive from a start with parallel spins.", "The band gap is indirect, from the zone-boundary point k = (0.5, 0.5, −0.5) to a point near k = (0.25, 0, −0.17). The least direct gap lies at the zone-boundary point k = (0.5, 0, −0.5). Here k is in the reciprocal axes of the conventional cell."]}, "run_times": {"relaxation_and_ground_state": ["The learned potential PET-MAD, first guess at the structure, which DFT may not use (80 atoms): 63 s on 4 vCPUs (AMD EPYC).", "r²SCAN+rVV10 single point, 2 runs (80 atoms, 18 k-points, spin-polarised): 21 to 27 s each on 16 vCPUs (AMD EPYC).", "r²SCAN+rVV10 relaxation, 5 runs (80 atoms): from 15 s (18 k-points, 2 steps) to 50 s (18 k-points, 14 steps) on 16 vCPUs (AMD EPYC), summing to 2.6 min.", "r²SCAN+rVV10 single point with band energies, 2 runs (80 atoms, 18 k-points): 26 s (bands at 61 k-points) and 34 s (bands at 77 k-points) on 16 vCPUs (AMD EPYC).", "Together these used 75 vCPU-minutes."]}}